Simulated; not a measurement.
{"formula": "CrMn2B4", "space_group": "Immm", "property": "electric field gradients and quadrupole couplings", "method": {"name": "r²SCAN", "program": "dft", "known_error": "In our tests on 74 crystals, none a known magnet or with a U, 83 quadrupole couplings lay typically 10% from the measured ones, but small ones can be far off, and in four salts with nearly degenerate d orbitals Fe's Mössbauer splittings were mostly 1.6 to 3 times too large."}, "notes": ["The gradients are for atoms at rest. Vzz is the tensor's principal value of largest size. A coupling is the size of eQVzz/h, for the isotope's tabulated quadrupole moment Q (Stone, IAEA, INDC(NDS)-0833, 2021). A site's number counts its element's sites in the structure's order.", "The gradients are those of the magnetic state, whose order, uneven filling of the orbitals or slight distortion can give a site a gradient or an asymmetry that the structure's symmetry forbids. Where it makes a site's atoms differ, the largest is given. An NQR line leaves out the hyperfine field of that order, which would split it.", "The remaining notes are on the crystal's structure and ground state.", "r²SCAN puts the magnetic metals Cr, Fe and Co too low in energy beside many of their compounds, so one that has been made can seem unstable, most of all where that element is among its competing phases.", "r²SCAN can give a metal moments that are too large, or that the real one lacks, and can choose the wrong order."], "caution": "Some of these results are doubtful; see the notes after them.", "values": {"sites": {"Cr": {"Vzz_1e21_V_per_m2": -2.29, "asymmetry": 0.69, "isotope": "53Cr", "quadrupole_coupling_size_MHz": 8.31, "highest_NQR_line_MHz": 4.47}, "Mn": {"Vzz_1e21_V_per_m2": -0.65, "asymmetry": 0.4, "isotope": "55Mn", "quadrupole_coupling_size_MHz": 5.2, "highest_NQR_line_MHz": 1.52}, "B1": {"Vzz_1e21_V_per_m2": 0.29, "asymmetry": 0.94, "Vzz_axis": "along b", "isotope": "11B", "quadrupole_coupling_size_MHz": 0.284, "highest_NQR_line_MHz": 0.162}, "B2": {"Vzz_1e21_V_per_m2": -0.32, "asymmetry": 0.72, "Vzz_axis": "along a", "isotope": "11B", "quadrupole_coupling_size_MHz": 0.314, "highest_NQR_line_MHz": 0.17}}}, "structure": {"cell": {"a": 2.939, "b": 3.044, "c": 12.681}, "sites": [["Cr", "2a", 0, 0, 0], ["Mn", "4j", 0.5, 0, 0.186], ["B", "4i", 0, 0, 0.4331], ["B", "4j", 0.5, 0, 0.3593]], "relaxed_in": "r²SCAN", "starting_structure": "a calculated one, made by putting other elements into a structure from the Materials Project or the Crystallography Open Database and relaxing it with the learned potential PET-OMat"}, "ground_state": {"method": "r²SCAN", "program": "dft", "energy_above_hull_meV_per_atom": 2, "magnetic_order": "ferrimagnetic"}, "notes_on_the_results": {"notes": ["By Löwdin's projections, B1's p orbital along the axis of Vzz holds 0.93 electrons, and the two across it 0.88 each on average; B2's p orbital along the axis of Vzz holds 0.89 electrons, and the two across it 0.93 each on average. These counts move charge from anions to cations, so they compare only between sites with like neighbours, and to about 0.03 electron. In our tests an imbalance of under 0.2 electron followed the gradient poorly.", "At Cr and Mn, a coarser mesh of k-points may change the gradient by up to a quarter, or by 0.04 × 10²¹ V/m² where it is small.", "Where the asymmetry is near 1, Vzz's sign and axis say little."]}, "run_times": {"this_property": ["r²SCAN single point with electric field gradients, 2 runs (7 atoms, spin-polarised): 46 s (3,456 k-points) and 97 s (8,000 k-points) on 16 vCPUs (AMD EPYC).", "r²SCAN single point (7 atoms, 1,600 k-points, spin-polarised): 28 s on 16 vCPUs (AMD EPYC).", "Together these used 46 vCPU-minutes."]}}